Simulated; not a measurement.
{"formula": "La3NiPt2In3", "space_group": "P-62m", "property": "electron–phonon coupling and superconductivity", "method": {"name": "Harmonic phonons and their coupling to the electrons by linear response in r²SCAN, without spin–orbit coupling, and then the isotropic Eliashberg equations, with an assumed μ* of 0.13, the conventional value (arXiv:cond-mat/9604124), which we take at the phonons' root mean square energy", "program": "dft", "known_error": "In our tests on 39 superconductors it gave 0.3 to 5.5 times the measured transition temperature, and typically 1.3 times, on 20 its λ was typically 1.5 times the value inferred from experiment, and a few metals that hardly superconduct, or don't, got transitions of up to 12 K."}, "notes": ["The mesh of phonons stands for a supercell 12 Å wide. The electrons' smearing of 0.4 eV, with which the phonons were calculated, can hide a weak charge-density wave. For the sums over the Fermi surface, the phonons and their coupling were interpolated onto a much denser mesh.", "Our own script gets the gap at 0 K, which is Δ and not 2Δ, from the isotropic transition by Mitrović's fit, the coherence length from that gap, and the penetration depth from λ and the plasma energy, as means over directions for a crystal without defects."], "caution": "Some of these results are doubtful; see the notes after them.", "values": {"electron_phonon_coupling_lambda": 0.84, "lambda_by_the_element_that_moves": {"La": 0.29, "Ni": 0.08, "Pt": 0.2, "In": 0.27}, "three_lowest_branches_share_of_lambda_percent": 17, "most_strongly_coupled_share_of_the_zone_that_gives_half_of_lambda_percent": 44, "superconducting_temperature_K": 4.9, "superconducting_temperature_at_other_mu_star_K": {"0.10": 6.2, "0.16": 3.8}, "superconducting_temperature_anisotropic_K": 5.2, "superconducting_temperature_by_mcmillans_formula_K": 5.1, "superconducting_temperature_by_allen_and_dynes_formula_K": 5.3, "superconducting_gap_meV": 0.78, "gap_spread_percent": 16, "london_penetration_depth_nm": 82, "coherence_length_nm": 43, "sommerfeld_coefficient_with_phonon_enhancement_mJ_per_K2_per_mol_of_formula_units": 43, "states_of_both_spins_at_fermi_level_per_eV_per_atom": 1.09, "plasma_energy_eV": 3.3, "root_mean_square_fermi_speed_1e6_m_per_s": 0.3, "coupling_weighted_logarithmic_mean_phonon_energy_meV": 10, "coupling_weighted_root_mean_square_phonon_energy_meV": 12, "lambda_times_mean_square_phonon_energy_meV2": 120, "phonon_energy_below_which_half_of_lambda_lies_meV": 11, "highest_phonon_energy_meV": 24}, "structure": {"cell": {"a": 7.768, "c": 4.046}, "sites": [["La", "3f", 0.4159, 0, 0], ["Ni", "1a", 0, 0, 0], ["Pt", "2d", "1/3", "2/3", 0.5], ["In", "3g", 0.7642, 0, 0.5]], "relaxed_in": "r²SCAN", "starting_structure": "a guess, made by putting other elements into another crystal's structure, and relaxing or resizing it with learned potentials"}, "ground_state": {"method": "r²SCAN", "program": "dft", "energy_above_hull_meV_per_atom": 0, "magnetic_order": "none"}, "notes_on_the_results": {"notes": ["The density of states is averaged over much less than 0.1 eV, and a mean over that range differs from it.", "The anisotropic transition temperature is from equations that let the gap vary over the Fermi surface, and follow the density of states away from the Fermi level. At a quarter of that temperature, the middle 90% of the states at the Fermi level have gaps of 0.77 to 0.90 meV, a spread of 16% of their mean.", "With an eighth of the points on the mesh for the Fermi surface, λ comes out within 1%, and the transition within 0.1 K. The density of states on the mesh for the Fermi surface is 6% above the converged one, so λ is probably about as much too high. The figure that is given for the states at the Fermi level is the converged one, and not the mesh's. There were 2 runs, in which the phonons' mesh, the k-points and the Fermi surface's mesh stood for supercells of the following widths. At 12, 36 and 97 Å, the Fermi surface wasn't well resolved, and λ was 0.84. The run at 12, 36 and 146 Å gave this result. The phonons' own mesh wasn't refined. At q = (0, 0, 0.5) and q = (0.5, 0, 0.5) in the reciprocal axes of the cell that is given, where a distortion would double the primitive cell, the phonons are merely interpolated, so an instability there could be missed.", "The Fermi level lies on a narrow peak, where the density of states is 60% above its mean over about 0.2 eV either way. The smeared phonons don't feel that peak, and scattering would wash it out, so λ may be too high. Spin fluctuations are left out, and if they are strong here they would lower the transition, or remove it. Spin–orbit coupling is left out, which may matter with Pt."]}, "run_times": {"this_property": ["r²SCAN single point, 2 runs (9 atoms): 13 s (54 k-points) and 41 s (588 k-points) on 4 vCPUs (Intel Xeon).", "r²SCAN relaxation (9 atoms, 225 k-points, 6 steps): 53 s on 4 vCPUs (Intel Xeon).", "r²SCAN relaxation (9 atoms, 588 k-points, 4 steps): 18 s on 16 vCPUs (Intel Xeon).", "r²SCAN DFPT electron–phonon coupling with its ground state, Boltzmann resistivity and Eliashberg equations, 2 runs (9 atoms, 324 k-points, 12-point q-mesh): 15 min (6,144-point fine k- and q-mesh) and 19 min (20,736-point fine k- and q-mesh) on 60 vCPUs (Intel Xeon).", "Together these used 34 vCPU-hours."]}}